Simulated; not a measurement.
{"formula": "TaNbW", "space_group": "C2/m", "property": "relaxed structure and formation energy", "method": {"name": "r²SCAN", "program": "dft", "known_error": "On alloys and other crystals with few anions or none in our tests, it missed measured formation enthalpies by 0.05 eV per atom and volumes by 1.5% on average. Its competing phases and elements may have used any of our builds. Put on one zero, their energies agreed within 0.13 meV per atom in nine of ten, but about one magnetic run in fifty ended in another state."}, "notes": ["A learned potential took the relaxation's first steps, and DFT finished it. No distortion of lower symmetry was looked for, except any that an order of spins or orbitals brings, so the crystal may be unstable against one.", "The values with spin–orbit coupling rest on a further run, with no atom moved. All the others leave it out.", "The hull is built from a list of measured and predicted phases of these elements, in the same method. Most of those were relaxed by a learned potential and then loosely by DFT, which in a few left the potential's cell as it was.", "In our tests the cohesive energies of 22 transition metals missed by 0.4 eV per atom on average, and a compound carries its elements' errors in proportion.", "The states at the Fermi level are averaged over about 0.1 eV.", "The formation energy is relative to bcc Ta, bcc Nb and bcc W."], "values": {"formation_energy_eV_per_atom": -0.052, "energy_above_hull_meV_per_atom": 19, "cohesive_energy_eV_per_atom": 7.5, "band_gap_eV": 0.0, "states_at_fermi_level_per_eV_per_atom": 0.93, "unenhanced_sommerfeld_coefficient_mJ_per_K2_per_mol_of_atoms": 2.2, "density_g_per_cm3": 14.72, "volume_Å3_per_atom": 17.21, "magnetic_order": "none", "formation_energy_with_spin_orbit_eV_per_atom": -0.046, "band_gap_with_spin_orbit_eV": 0.0, "states_at_fermi_level_with_spin_orbit_per_eV_per_atom": 0.92, "dimensions_of_bonding": 3, "is_polar": false, "nearest_neighbours_Å": {"Nb–W": 2.77, "Ta–W": 2.78}, "neighbours": {"Ta": "5 W (2 at 2.78, 2 at 2.79 and 1 at 3.32 Å), 4 Nb (2 at 2.89, 1 at 3.24 and 1 at 3.25 Å) and 5 Ta (2 at 2.89, 1 at 3.14 and 2 at 3.24 Å)", "Nb": "5 W (2 at 2.77, 2 at 2.80 and 1 at 3.34 Å), 5 Nb (2 at 2.86, 1 at 3.19 and 2 at 3.24 Å) and 4 Ta (2 at 2.89, 1 at 3.24 and 1 at 3.25 Å)", "W": "5 Nb (2 at 2.77, 2 at 2.80 and 1 at 3.34 Å), 5 Ta (2 at 2.78, 2 at 2.79 and 1 at 3.32 Å) and 4 W (1 at 3.23, 2 at 3.24 and 1 at 3.26 Å)"}, "lowest_mixture_of_other_formulas": [{"formula": "TaW", "space_group": "Imma", "share_of_atoms": 0.667, "formation_energy_eV_per_atom": -0.107, "structure_is_from": "OQMD"}, {"formula": "Nb", "share_of_atoms": 0.333}], "energy_above_that_mixture_meV_per_atom": 19}, "structure": {"cell": {"a": 10.329, "b": 3.242, "c": 6.487, "beta": 108.03}, "sites": [["Ta", "4i", 0.1599, 0, 0.0805], ["Nb", "4i", 0.1623, 0, 0.5807], ["W", "4i", 0.4979, 0, 0.2502]], "relaxed_in": "r²SCAN", "before_relaxation": {"source": "a calculated one from the Alexandria database", "space_group": "C2/m", "cell": {"a": 10.374, "b": 3.264, "c": 6.493, "beta": 107.98}, "sites": [["Ta", "4i", 0.1607, 0, 0.0807], ["Nb", "4i", 0.1629, 0, 0.5811], ["W", "4i", 0.4981, 0, 0.2499]]}}, "notes_on_the_results": {"notes": ["Learned potentials relaxed some other structures of this formula and put them higher, and DFT didn't calculate them, so one may still be lower. The nearest is in space group Fmm2, and is estimated to lie about 15 meV per atom higher.", "The relaxed crystal is itself among the listed phases, one from Alexandria.", "No lower state came from starting with parallel or opposed spins."]}, "run_times": {"relaxation_and_ground_state": ["The learned potential PET-MAD, first guess at the structure, which DFT may not use (6 atoms): 14 s on 4 vCPUs (Intel Xeon).", "r²SCAN single point, 15 runs (6 atoms): from 12 s (392 k-points, light settings) to 51 s (392 k-points, spin-polarised, light settings) on 4 vCPUs (Intel Xeon), summing to 6.9 min.", "r²SCAN single point, 4 runs (12 atoms, spin-polarised, light settings): from 12 s to 38 s (both of those: 200 k-points) on 16 vCPUs (Intel Xeon), summing to 1.9 min.", "r²SCAN relaxation, 2 runs (6 atoms): 12 s (432 k-points, 5 steps) and 15 s (972 k-points, 6 steps) on 16 vCPUs (Intel Xeon).", "r²SCAN single point with band energies (6 atoms, 480 k-points, bands at 593 k-points): 24 s on 16 vCPUs (Intel Xeon).", "r²SCAN single point with density of states (6 atoms, 225 k-points, 1,800-point k-mesh for the density of states): 9 s on 16 vCPUs (Intel Xeon).", "r²SCAN+SOC single point with density of states (6 atoms, 225 k-points, 1,800-point k-mesh for the density of states): 42 s on 16 vCPUs (Intel Xeon).", "Together these used 86 vCPU-minutes."]}}